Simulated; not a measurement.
{"material": "IrSn₂ on AlN(000-1)", "family": "contacts to nitride semiconductors", "design": {"semiconductor": "AlN", "face": "(000-1)", "contact": "IrSn2"}, "name": "IrSn₂ on AlN(000-1)", "semiconductor": "AlN", "semiconductor_face": "(000-1)", "contact": "IrSn2", "contact_structure": "relaxed from COD 9009019", "contact_space_group": "Fm-3m", "spin": "none, so any magnetic order is left out", "terminating_element": null, "segregated_element": null, "method": "Periodic cells of alternating semiconductor and contact, each with two interfaces and its own orientation of the contact, which takes the strain. The learned potential PET-MAD chose each cell's endings and arrangement. Our DFT code then relaxed all but the semiconductor's middle in r²SCAN (PAW, 480 eV). A barrier joins r²SCAN's Fermi level to the bulk's HSE06 band edges through the electrostatic potential in that middle, with spin–orbit coupling in the valence edge. It is the named face's, and the interface energy is the mean of that face's and the opposite one's. The interface energy is against the bulk semiconductor and the strained contact, whose strain energy is the learned potential's, at the chemical potentials given, which are in the middle of any range that is left free, and against the pure element for any added atoms. That with no reservoir has each cell at the potentials that favour it least, of those that the two crystals allow. A relaxation has settled once its forces are under 0.12 eV/Å and the next step promises under 0.03 eV, or once they are under 0.35 eV/Å and two steps have gained under 0.03 eV.", "check_against_measurements": {"summary": "This method failed its comparison with measurements on such contacts. Against published electron barriers of 13 contacts on GaN and AlN, it was 1.16 eV off (root mean square), though studies of n-type and p-type layers differ by more than that among themselves. Within one study, the difference between two contacts was 1.00 eV off, which is worse than the 0.42 eV of predicting none. AlGaN₂, BN, most compounds and interface energies are unchecked. That comparison came before the search was made to favour stoichiometric faces, and a rerun of most of its cases was still worse than predicting none. The calculated gaps of GaN and AlN are 3.15 and 5.61 eV, against a measured 3.43 (Liu et al., MRS Proceedings) and 6.02 (Physical Review B 82, 075208, 2010). So these values are this method's, and aren't known to be a real contact's.", "properties": {}}, "notes": ["on this polar face the barrier is rough, as the potential's slope in the semiconductor's middle is followed in a straight line to the face", "every interface is clean and at 0 K; the search lets the outer 3 to 4 Å of each crystal mix, which for a reactive metal can take up most or all of the contact, as that may be only 11 Å thick", "the search is short and can miss the lowest arrangement, and the barriers have no image lowering or band bending", "the k-mesh is shifted to leave out the zone's centre, so states at a band's very edge aren't sampled; a negative barrier means that the Fermi level lies in the band, and its size is rough", "VASP supplied the band edges' small steps from the k-mesh to the true extrema, and the spin–orbit shift", "in choosing the cells, any more or less N than a stoichiometric face has was priced at whichever end of the semiconductor's range of chemical potentials favours it least", "the search could add or remove outer atoms, so the element that meets the contact needn't be the one that usually ends this face"], "electron_barrier_eV": 3.07, "hole_barrier_eV": 2.53, "hse06_band_gap_eV": 5.61, "interface_energy_J_per_m2": 2.25, "interface_energy_with_no_reservoir_J_per_m2": 2.3, "values_are": "means over the cells", "cells_without_a_result": 0, "barrier_standard_error_eV": 0.27, "barrier_standard_error_is": "from these cells' scatter", "chemical_potentials_against_the_elements_eV": {"Al": -1.63, "N": -1.63, "Ir": -0.57, "Sn": -0.29}, "cells": [{"contact_face": "(111)", "contact_strains_percent": [5.4, 5.4], "area_angstrom2": 58.5, "formula": "Al63Ir13N63Sn25", "electron_barrier_eV": 2.81, "hole_barrier_eV": 2.8, "interface_energy_J_per_m2": 2.12, "rough_electron_barrier_at_the_opposite_face_eV": 2.72, "k_mesh": [4, 4, 1], "largest_force_eV_per_angstrom": 0.075, "relaxation_settled": true, "thickest_mixed_layer_angstrom": 0.0, "contact_atoms": 38, "contact_atoms_over_3.6_angstrom_from_the_semiconductors": 24, "structure_from_the_learned_potential": {"lattice_angstrom": [[6.212, 5.38, 0.0], [-7.765, 2.69, 0.0], [0.265, -2.109, 37.296]], "species": ["Sn", "Sn", "Sn", "Ir", "Sn", "Sn", "Ir", "Ir", "Al", "Al", "Al", "Al", "Al", "Al", "Al", "N", "N", "N", "N", "N", "N", "N", "Al", "Al", "Al", "Al", "Al", "Al", "Al", "N", "N", "N", "N", "N", "N", "N", "Al", "Al", "Al", "Al", "Al", "Al", "Al", "N", "N", "N", "N", "N", "N", "N", "Al", "Al", "Al", "Al", "Al", "Al", "Al", "N", "N", "N", "N", "N", "N", "N", "Al", "Al", "Al", "Al", "Al", "Al", "Al", "N", "N", "N", "N", "N", "N", "N", "Al", "Al", "Al", "Al", "Al", "Al", "Al", "N", "N", "N", "N", "N", "N", "N", "Al", "Al", "Al", "Al", "Al", "Al", "Al", "N", "N", "N", "N", "N", "N", "N", "Al", "Al", "Al", "Al", "Al", "Al", "Al", "N", "N", "N", "N", "N", "N", "N", "Al", "Al", "Al", "Al", "Al", "Al", "Al", "N", "N", "N", "N", "N", "N", "N", "Sn", "Sn", "Sn", "Ir", "Sn", "Sn", "Ir", "Ir", "Ir", "Sn", "Sn", "Sn", "Sn", "Sn", "Sn", "Ir", "Ir", "Ir", "Sn", "Sn", "Sn", "Sn", "Sn", "Sn", "Ir", "Ir", "Ir", "Sn", "Sn", "Sn"], "cartesian_positions_angstrom": [[1.159, 2.067, -13.434], [-2.271, 1.185, -13.368], [-1.006, 4.96, -13.29], [-1.578, 7.714, -13.014], [-5.205, 1.879, -12.71], [-3.782, 6.173, -12.712], [1.588, 4.596, -12.508], [-3.146, 3.564, -12.398], [-1.559, 8.038, -10.45], [1.55, 2.799, -10.317], [3.007, 5.329, -10.305], [-1.66, 2.711, -10.284], [0.102, 5.339, -10.292], [-4.594, 2.772, -10.115], [-3.056, 5.282, -10.118], [-1.597, 0.872, -9.817], [-6.227, 3.644, -9.782], [-1.494, 6.242, -9.74], [-0.057, 3.554, -9.698], [3.15, 3.558, -9.636], [1.558, 6.329, -9.612], [-3.083, 3.575, -9.439], [-1.56, 0.885, -7.824], [-6.233, 3.608, -7.8], [-1.527, 6.279, -7.784], [-0.017, 3.573, -7.758], [3.117, 3.585, -7.72], [1.55, 6.285, -7.709], [-3.096, 3.581, -7.584], [-0.005, 0.004, -7.231], [1.549, 2.694, -7.193], [3.114, 5.386, -7.186], [-0.001, 5.366, -7.182], [-1.535, 2.65, -7.153], [-4.698, 2.703, -7.156], [-3.081, 5.404, -7.151], [-4.681, 2.692, -5.248], [-3.095, 5.396, -5.247], [-1.538, 2.669, -5.25], [-0.002, 5.374, -5.267], [-0.002, 0.002, -5.293], [1.551, 2.689, -5.272], [3.112, 5.383, -5.268], [-6.226, 3.591, -4.686], [3.103, 3.587, -4.691], [-3.105, 3.584, -4.702], [-1.543, 6.285, -4.686], [-1.549, 0.884, -4.681], [0.002, 3.585, -4.684], [1.553, 6.274, -4.692], [-6.212, 3.586, -2.781], [3.106, 3.586, -2.781], [-3.106, 3.586, -2.781], [-1.553, 6.276, -2.781], [-1.553, 0.897, -2.781], [0.0, 3.586, -2.781], [1.553, 6.276, -2.781], [-4.659, 2.69, -2.193], [-3.106, 5.38, -2.193], [-1.553, 2.69, -2.193], [0.0, 5.38, -2.193], [0.0, 0.0, -2.193], [1.553, 2.69, -2.193], [3.106, 5.38, -2.193], [-4.659, 2.69, -0.294], [-3.106, 5.38, -0.294], [-1.553, 2.69, -0.294], [0.0, 5.38, -0.294], [0.0, 0.0, -0.294], [1.553, 2.69, -0.294], [3.106, 5.38, -0.294], [-6.212, 3.586, 0.294], [3.106, 3.586, 0.294], [-3.106, 3.586, 0.294], [-1.553, 6.276, 0.294], [-1.553, 0.897, 0.294], [0.0, 3.586, 0.294], [1.553, 6.276, 0.294], [-6.212, 3.586, 2.193], [3.106, 3.586, 2.193], [-3.106, 3.586, 2.193], [-1.553, 6.276, 2.193], [-1.553, 0.897, 2.193], [0.0, 3.586, 2.193], [1.553, 6.276, 2.193], [-4.659, 2.69, 2.781], [-3.106, 5.38, 2.781], [-1.553, 2.69, 2.781], [0.0, 5.38, 2.781], [0.0, 0.0, 2.781], [1.553, 2.69, 2.781], [3.106, 5.38, 2.781], [-4.66, 2.691, 4.68], [-3.102, 5.38, 4.674], [-1.548, 2.691, 4.677], [-0.002, 5.38, 4.674], [-0.002, -0.006, 4.676], [1.554, 2.694, 4.675], [3.108, 5.376, 4.677], [-6.221, 3.592, 5.264], [3.111, 3.58, 5.286], [-3.101, 3.591, 5.27], [-1.553, 6.269, 5.296], [-1.552, 0.895, 5.272], [0.003, 3.593, 5.285], [1.55, 6.27, 5.269], [-6.235, 3.599, 7.146], [1.549, 6.267, 7.155], [-3.098, 3.596, 7.156], [-1.548, 0.89, 7.162], [3.117, 3.578, 7.182], [0.004, 3.602, 7.18], [-1.551, 6.264, 7.199], [-4.672, 2.699, 7.684], [-1.551, 8.056, 7.778], [3.106, 5.377, 7.758], [-1.55, 2.691, 7.756], [1.552, 2.699, 7.784], [-3.104, 5.367, 7.838], [0.011, 5.388, 7.832], [-4.701, 2.722, 9.523], [-0.005, -0.018, 9.677], [3.122, 5.39, 9.637], [-1.563, 2.669, 9.633], [1.544, 2.708, 9.677], [-3.11, 5.33, 9.763], [0.037, 5.411, 9.753], [-6.216, 3.607, 10.203], [-1.544, 6.248, 10.348], [-1.534, 0.877, 10.207], [1.613, 6.355, 10.259], [-3.15, 3.492, 10.264], [3.091, 3.602, 10.296], [-0.021, 3.599, 10.276], [-3.678, 2.105, 11.984], [-1.627, 6.502, 12.547], [-6.25, 3.509, 12.401], [-1.409, 0.797, 12.42], [3.162, 4.079, 12.429], [-0.425, 3.273, 12.371], [1.62, 2.911, 14.122], [-1.154, 4.755, 14.344], [-3.005, 2.042, 14.503], [1.346, 5.546, 14.953], [-3.814, 4.477, 14.94], [-0.528, 1.346, 15.007], [1.609, 2.768, 16.896], [-3.089, 1.838, 17.1], [-1.507, 6.2, 16.68], [1.068, 5.382, 17.7], [-3.587, 4.514, 17.707], [-0.466, 0.836, 17.622], [-5.742, 2.66, 18.471], [3.748, 4.46, 18.485], [-0.987, 3.638, 18.546], [1.159, 5.364, 20.382], [-3.636, 4.369, 20.383], [-0.51, 0.964, 20.362], [-5.742, 2.7, 21.198], [3.713, 4.512, 21.199], [-0.994, 3.537, 21.298], [1.696, 2.718, 21.974], [-3.156, 1.749, 22.093], [-1.516, 6.2, 21.637]]}, "structure_relaxed_in_r2scan": {"lattice_angstrom": [[6.212, 5.38, 0.0], [-7.765, 2.69, 0.0], [0.344, -2.17, 37.265]], "species": ["Sn", "Sn", "Sn", "Ir", "Sn", "Sn", "Ir", "Ir", "Al", "Al", "Al", "Al", "Al", "Al", "Al", "N", "N", "N", "N", "N", "N", "N", "Al", "Al", "Al", "Al", "Al", "Al", "Al", "N", "N", "N", "N", "N", "N", "N", "Al", "Al", "Al", "Al", "Al", "Al", "Al", "N", "N", "N", "N", "N", "N", "N", "Al", "Al", "Al", "Al", "Al", "Al", "Al", "N", "N", "N", "N", "N", "N", "N", "Al", "Al", "Al", "Al", "Al", "Al", "Al", "N", "N", "N", "N", "N", "N", "N", "Al", "Al", "Al", "Al", "Al", "Al", "Al", "N", "N", "N", "N", "N", "N", "N", "Al", "Al", "Al", "Al", "Al", "Al", "Al", "N", "N", "N", "N", "N", "N", "N", "Al", "Al", "Al", "Al", "Al", "Al", "Al", "N", "N", "N", "N", "N", "N", "N", "Al", "Al", "Al", "Al", "Al", "Al", "Al", "N", "N", "N", "N", "N", "N", "N", "Sn", "Sn", "Sn", "Ir", "Sn", "Sn", "Ir", "Ir", "Ir", "Sn", "Sn", "Sn", "Sn", "Sn", "Sn", "Ir", "Ir", "Ir", "Sn", "Sn", "Sn", "Sn", "Sn", "Sn", "Ir", "Ir", "Ir", "Sn", "Sn", "Sn"], "cartesian_positions_angstrom": [[1.174, 2.098, -13.452], [-2.308, 1.132, -13.362], [-0.964, 4.976, -13.308], [-1.561, 7.713, -13.068], [-5.194, 1.918, -12.706], [-3.725, 6.153, -12.755], [1.67, 4.637, -12.543], [-3.079, 3.546, -12.448], [-1.556, 8.046, -10.476], [1.556, 2.793, -10.315], [3.006, 5.324, -10.319], [-1.672, 2.722, -10.317], [0.105, 5.337, -10.298], [-4.589, 2.759, -10.13], [-3.062, 5.282, -10.143], [-1.59, 0.874, -9.815], [-6.227, 3.639, -9.773], [-1.495, 6.251, -9.742], [-0.055, 3.55, -9.697], [3.148, 3.556, -9.62], [1.558, 6.322, -9.599], [-3.091, 3.579, -9.433], [-1.561, 0.888, -7.851], [-6.231, 3.607, -7.819], [-1.529, 6.279, -7.807], [-0.021, 3.57, -7.777], [3.118, 3.584, -7.731], [1.551, 6.284, -7.719], [-3.098, 3.582, -7.604], [-0.005, 0.004, -7.226], [1.546, 2.694, -7.185], [3.116, 5.386, -7.176], [-0.003, 5.364, -7.178], [-1.537, 2.65, -7.146], [-4.699, 2.702, -7.144], [-3.08, 5.406, -7.141], [-4.682, 2.693, -5.253], [-3.095, 5.396, -5.252], [-1.54, 2.669, -5.257], [-0.004, 5.374, -5.274], [-0.003, 0.002, -5.302], [1.549, 2.689, -5.278], [3.113, 5.384, -5.274], [-6.226, 3.592, -4.679], [3.103, 3.588, -4.684], [-3.105, 3.585, -4.692], [-1.543, 6.286, -4.68], [-1.548, 0.885, -4.674], [0.001, 3.586, -4.678], [1.552, 6.274, -4.685], [-6.212, 3.586, -2.781], [3.106, 3.586, -2.781], [-3.106, 3.586, -2.781], [-1.553, 6.276, -2.781], [-1.553, 0.897, -2.781], [0.0, 3.586, -2.781], [1.553, 6.276, -2.781], [-4.659, 2.69, -2.193], [-3.106, 5.38, -2.193], [-1.553, 2.69, -2.193], [0.0, 5.38, -2.193], [0.0, 0.0, -2.193], [1.553, 2.69, -2.193], [3.106, 5.38, -2.193], [-4.659, 2.69, -0.294], [-3.106, 5.38, -0.294], [-1.553, 2.69, -0.294], [0.0, 5.38, -0.294], [0.0, 0.0, -0.294], [1.553, 2.69, -0.294], [3.106, 5.38, -0.294], [-6.212, 3.586, 0.294], [3.106, 3.586, 0.294], [-3.106, 3.586, 0.294], [-1.553, 6.276, 0.294], [-1.553, 0.897, 0.294], [0.0, 3.586, 0.294], [1.553, 6.276, 0.294], [-6.212, 3.586, 2.193], [3.106, 3.586, 2.193], [-3.106, 3.586, 2.193], [-1.553, 6.276, 2.193], [-1.553, 0.897, 2.193], [0.0, 3.586, 2.193], [1.553, 6.276, 2.193], [-4.659, 2.69, 2.781], [-3.106, 5.38, 2.781], [-1.553, 2.69, 2.781], [0.0, 5.38, 2.781], [0.0, 0.0, 2.781], [1.553, 2.69, 2.781], [3.106, 5.38, 2.781], [-4.66, 2.693, 4.685], [-3.102, 5.381, 4.678], [-1.548, 2.692, 4.683], [-0.002, 5.381, 4.678], [-0.003, -0.003, 4.683], [1.554, 2.697, 4.68], [3.107, 5.377, 4.683], [-6.22, 3.596, 5.257], [3.113, 3.582, 5.278], [-3.101, 3.592, 5.263], [-1.552, 6.271, 5.286], [-1.553, 0.898, 5.268], [0.004, 3.594, 5.277], [1.551, 6.272, 5.261], [-6.233, 3.604, 7.15], [1.551, 6.268, 7.157], [-3.096, 3.598, 7.159], [-1.549, 0.895, 7.17], [3.117, 3.581, 7.184], [0.005, 3.605, 7.182], [-1.55, 6.266, 7.198], [-4.67, 2.7, 7.672], [-1.55, 8.061, 7.75], [3.107, 5.378, 7.744], [-1.548, 2.697, 7.743], [1.552, 2.704, 7.77], [-3.104, 5.371, 7.816], [0.014, 5.39, 7.811], [-4.698, 2.725, 9.52], [-0.008, -0.011, 9.659], [3.126, 5.385, 9.643], [-1.563, 2.677, 9.64], [1.546, 2.72, 9.68], [-3.112, 5.338, 9.758], [0.034, 5.414, 9.746], [-6.218, 3.61, 10.164], [-1.542, 6.262, 10.294], [-1.533, 0.886, 10.163], [1.613, 6.355, 10.235], [-3.151, 3.5, 10.248], [3.094, 3.606, 10.286], [-0.022, 3.605, 10.269], [-3.706, 2.081, 11.991], [-1.61, 6.512, 12.511], [-6.247, 3.522, 12.368], [-1.373, 0.825, 12.374], [3.246, 4.037, 12.477], [-0.409, 3.286, 12.393], [1.63, 2.857, 14.11], [-1.159, 4.792, 14.304], [-2.994, 1.979, 14.468], [1.338, 5.504, 14.965], [-3.778, 4.417, 14.985], [-0.515, 1.304, 14.979], [1.589, 2.737, 16.857], [-3.122, 1.838, 17.072], [-1.544, 6.163, 16.667], [1.114, 5.335, 17.704], [-3.717, 4.48, 17.746], [-0.535, 0.792, 17.59], [-5.782, 2.628, 18.431], [3.695, 4.424, 18.459], [-1.009, 3.646, 18.532], [1.138, 5.384, 20.367], [-3.642, 4.333, 20.371], [-0.533, 0.965, 20.3], [-5.799, 2.68, 21.155], [3.678, 4.493, 21.186], [-0.981, 3.558, 21.286], [1.688, 2.683, 21.922], [-3.121, 1.721, 22.073], [-1.558, 6.21, 21.594]]}}, {"contact_face": "(111)", "contact_strains_percent": [3.5, 3.5], "area_angstrom2": 75.2, "formula": "Al81Ir17N81Sn36", "electron_barrier_eV": 3.34, "hole_barrier_eV": 2.27, "interface_energy_J_per_m2": 2.38, "rough_electron_barrier_at_the_opposite_face_eV": 2.18, "k_mesh": [4, 4, 1], "largest_force_eV_per_angstrom": 0.053, "relaxation_settled": true, "thickest_mixed_layer_angstrom": 0.0, "contact_atoms": 53, "contact_atoms_over_3.6_angstrom_from_the_semiconductors": 40, "structure_from_the_learned_potential": {"lattice_angstrom": [[9.318, 0.0, 0.0], [4.659, 8.069, 0.0], [5.776, 3.339, 38.785]], "species": ["Sn", "Sn", "Sn", "Sn", "Ir", "Ir", "Ir", "Sn", "Sn", "Sn", "Sn", "Ir", "Al", "Al", "Al", "Al", "Al", "Al", "Al", "Al", "Al", "N", "N", "N", "N", "N", "N", "N", "N", "N", "Al", "Al", "Al", "Al", "Al", "Al", "Al", "Al", "Al", "N", "N", "N", "N", "N", "N", "N", "N", "N", "Al", "Al", "Al", "Al", "Al", "Al", "Al", "Al", "Al", "N", "N", "N", "N", "N", "N", "N", "N", "N", "Al", "Al", "Al", "Al", "Al", "Al", "Al", "Al", "Al", "N", "N", "N", "N", "N", "N", "N", "N", "N", "Al", "Al", "Al", "Al", "Al", "Al", "Al", "Al", "Al", "N", "N", "N", "N", "N", "N", "N", "N", "N", "Al", "Al", "Al", "Al", "Al", "Al", "Al", "Al", "Al", "N", "N", "N", "N", "N", "N", "N", "N", "N", "Al", "Al", "Al", "Al", "Al", "Al", "Al", "Al", "Al", "N", "N", "N", "N", "N", "N", "N", "N", "N", "Al", "Al", "Al", "Al", "Al", "Al", "Al", "Al", "Al", "N", "N", "N", "N", "N", "N", "N", "N", "N", "Al", "Al", "Al", "Al", "Al", "Al", "Al", "Al", "Al", "N", "N", "N", "N", "N", "N", "N", "N", "N", "Sn", "Sn", "Sn", "Sn", "Ir", "Sn", "Sn", "Sn", "Sn", "Ir", "Ir", "Ir", "Ir", "Sn", "Sn", "Sn", "Sn", "Sn", "Sn", "Sn", "Sn", "Ir", "Ir", "Ir", "Ir", "Sn", "Sn", "Sn", "Sn", "Sn", "Sn", "Sn", "Sn", "Ir", "Ir", "Ir", "Ir", "Sn", "Sn", "Sn", "Sn"], "cartesian_positions_angstrom": [[6.211, 3.585, -14.202], [13.324, 7.692, -14.06], [10.871, 3.442, -14.062], [8.416, 7.691, -14.062], [3.803, 4.975, -13.163], [8.622, 4.974, -13.164], [6.214, 0.803, -13.166], [10.87, 6.276, -12.799], [6.213, 6.201, -12.596], [3.947, 2.276, -12.592], [8.474, 2.278, -12.594], [1.549, 0.898, -12.542], [3.171, 5.341, -10.432], [6.212, 0.073, -10.432], [9.254, 5.341, -10.434], [3.004, 0.06, -10.252], [1.553, 2.567, -10.256], [0.106, 0.061, -10.255], [6.213, 5.4, -10.042], [4.644, 2.68, -10.044], [7.783, 2.681, -10.036], [10.871, 6.275, -9.88], [7.794, 6.314, -9.676], [4.633, 6.315, -9.679], [4.641, 0.854, -9.677], [3.059, 3.588, -9.678], [9.367, 3.59, -9.676], [7.785, 0.854, -9.678], [6.213, 3.587, -9.63], [1.555, 0.896, -9.445], [10.87, 6.276, -7.866], [4.63, 6.298, -7.745], [3.074, 3.6, -7.745], [4.655, 0.862, -7.743], [7.794, 6.298, -7.743], [9.351, 3.601, -7.743], [7.769, 0.861, -7.744], [6.212, 3.587, -7.681], [1.553, 0.897, -7.602], [6.212, 5.397, -7.212], [12.404, 5.391, -7.206], [9.338, 5.391, -7.205], [4.644, 2.681, -7.211], [7.78, 2.681, -7.212], [10.871, 8.046, -7.205], [10.871, 2.707, -7.126], [7.781, 8.06, -7.126], [13.961, 8.06, -7.126], [-0.01, -0.006, -5.234], [10.872, 2.702, -5.234], [12.414, 5.385, -5.278], [7.776, 8.063, -5.234], [4.652, 2.686, -5.269], [6.212, 5.388, -5.269], [10.871, 8.058, -5.278], [7.773, 2.685, -5.269], [9.328, 5.385, -5.278], [7.756, 0.898, -4.69], [9.311, 3.592, -4.69], [10.871, 6.276, -4.687], [1.553, 0.896, -4.687], [3.112, 3.593, -4.69], [4.656, 6.267, -4.69], [4.668, 0.898, -4.69], [6.212, 3.586, -4.717], [7.767, 6.267, -4.69], [7.765, 0.897, -2.781], [9.318, 3.586, -2.781], [10.871, 6.276, -2.781], [1.553, 0.897, -2.781], [3.106, 3.586, -2.781], [4.659, 6.276, -2.781], [4.659, 0.897, -2.781], [6.212, 3.586, -2.781], [7.765, 6.276, -2.781], [0.0, 0.0, -2.193], [10.871, 2.69, -2.193], [12.424, 5.38, -2.193], [7.765, 8.069, -2.193], [4.659, 2.69, -2.193], [6.212, 5.38, -2.193], [10.871, 8.069, -2.193], [7.765, 2.69, -2.193], [9.318, 5.38, -2.193], [0.0, 0.0, -0.294], [10.871, 2.69, -0.294], [12.424, 5.38, -0.294], [7.765, 8.069, -0.294], [4.659, 2.69, -0.294], [6.212, 5.38, -0.294], [10.871, 8.069, -0.294], [7.765, 2.69, -0.294], [9.318, 5.38, -0.294], [7.765, 0.897, 0.294], [9.318, 3.586, 0.294], [10.871, 6.276, 0.294], [1.553, 0.897, 0.294], [3.106, 3.586, 0.294], [4.659, 6.276, 0.294], [4.659, 0.897, 0.294], [6.212, 3.586, 0.294], [7.765, 6.276, 0.294], [7.765, 0.897, 2.193], [9.318, 3.586, 2.193], [10.871, 6.276, 2.193], [1.553, 0.897, 2.193], [3.106, 3.586, 2.193], [4.659, 6.276, 2.193], [4.659, 0.897, 2.193], [6.212, 3.586, 2.193], [7.765, 6.276, 2.193], [0.0, 0.0, 2.781], [10.871, 2.69, 2.781], [12.424, 5.38, 2.781], [7.765, 8.069, 2.781], [4.659, 2.69, 2.781], [6.212, 5.38, 2.781], [10.871, 8.069, 2.781], [7.765, 2.69, 2.781], [9.318, 5.38, 2.781], [0.007, 0.003, 4.679], [10.876, 2.696, 4.676], [12.418, 5.375, 4.68], [7.773, 8.07, 4.675], [4.657, 2.688, 4.684], [6.213, 5.376, 4.675], [10.865, 8.066, 4.68], [7.763, 2.692, 4.675], [9.321, 5.381, 4.687], [7.76, 0.897, 5.246], [9.318, 3.58, 5.274], [10.873, 6.277, 5.283], [1.571, 0.906, 5.266], [3.108, 3.581, 5.299], [4.658, 6.27, 5.246], [4.656, 0.9, 5.299], [6.208, 3.583, 5.288], [7.76, 6.279, 5.273], [4.651, 6.263, 7.124], [7.749, 0.896, 7.124], [1.59, 0.918, 7.152], [7.76, 6.273, 7.168], [9.313, 3.584, 7.168], [6.206, 3.582, 7.188], [10.873, 6.277, 7.194], [4.662, 0.897, 7.208], [3.108, 3.588, 7.208], [0.02, 0.011, 7.636], [9.307, 5.373, 7.734], [6.191, 5.387, 7.758], [7.762, 2.667, 7.758], [6.218, 0.015, 7.767], [3.122, 5.377, 7.766], [10.859, 2.701, 7.82], [7.769, 8.052, 7.82], [4.663, 2.691, 7.851], [0.069, 0.038, 9.458], [9.37, 5.408, 9.626], [6.146, 5.419, 9.64], [7.769, 2.61, 9.641], [12.39, 5.441, 9.684], [10.908, 8.007, 9.686], [10.81, 2.714, 9.742], [7.756, 8.003, 9.741], [4.707, 2.715, 9.767], [10.863, 6.27, 10.191], [4.622, 6.377, 10.217], [7.835, 0.811, 10.219], [1.569, 0.904, 10.23], [3.102, 3.626, 10.292], [4.691, 0.87, 10.292], [9.209, 3.635, 10.294], [6.294, 3.632, 10.296], [7.753, 6.155, 10.295], [7.73, 4.462, 11.798], [13.323, 7.69, 11.932], [2.829, 3.35, 12.371], [4.312, 0.771, 12.371], [1.567, 0.907, 12.421], [7.211, 7.011, 14.021], [9.675, 2.739, 14.021], [5.192, 2.997, 14.117], [11.842, 6.836, 14.095], [7.496, 4.327, 14.425], [2.678, 4.258, 14.857], [5.032, 0.193, 14.856], [0.39, 0.225, 14.991], [7.37, 1.445, 15.726], [9.625, 5.558, 15.669], [2.75, 1.589, 15.766], [4.933, 5.661, 15.727], [2.657, 4.237, 17.589], [0.376, 0.219, 17.657], [7.321, 4.228, 17.382], [4.998, 0.185, 17.588], [9.632, 5.563, 18.366], [7.321, 1.587, 18.393], [5.034, 5.547, 18.394], [2.681, 1.549, 18.462], [5.017, 2.897, 19.277], [7.338, 6.888, 19.276], [9.633, 2.914, 19.276], [11.997, 6.928, 19.205], [9.692, 5.6, 21.103], [7.327, 1.511, 21.114], [4.968, 5.596, 21.114], [2.668, 1.545, 21.155], [7.331, 6.885, 22.01], [5.032, 2.908, 22.015], [11.99, 6.927, 21.913], [9.625, 2.912, 22.01], [2.67, 4.207, 22.838], [0.366, 0.214, 22.837], [7.329, 4.235, 22.727], [4.973, 0.213, 22.838]]}, "structure_relaxed_in_r2scan": {"lattice_angstrom": [[9.318, 0.0, 0.0], [4.659, 8.069, 0.0], [5.852, 3.381, 38.753]], "species": ["Sn", "Sn", "Sn", "Sn", "Ir", "Ir", "Ir", "Sn", "Sn", "Sn", "Sn", "Ir", "Al", "Al", "Al", "Al", "Al", "Al", "Al", "Al", "Al", "N", "N", "N", "N", "N", "N", "N", "N", "N", "Al", "Al", "Al", "Al", "Al", "Al", "Al", "Al", "Al", "N", "N", "N", "N", "N", "N", "N", "N", "N", "Al", "Al", "Al", "Al", "Al", "Al", "Al", "Al", "Al", "N", "N", "N", "N", "N", "N", "N", "N", "N", "Al", "Al", "Al", "Al", "Al", "Al", "Al", "Al", "Al", "N", "N", "N", "N", "N", "N", "N", "N", "N", "Al", "Al", "Al", "Al", "Al", "Al", "Al", "Al", "Al", "N", "N", "N", "N", "N", "N", "N", "N", "N", "Al", "Al", "Al", "Al", "Al", "Al", "Al", "Al", "Al", "N", "N", "N", "N", "N", "N", "N", "N", "N", "Al", "Al", "Al", "Al", "Al", "Al", "Al", "Al", "Al", "N", "N", "N", "N", "N", "N", "N", "N", "N", "Al", "Al", "Al", "Al", "Al", "Al", "Al", "Al", "Al", "N", "N", "N", "N", "N", "N", "N", "N", "N", "Al", "Al", "Al", "Al", "Al", "Al", "Al", "Al", "Al", "N", "N", "N", "N", "N", "N", "N", "N", "N", "Sn", "Sn", "Sn", "Sn", "Ir", "Sn", "Sn", "Sn", "Sn", "Ir", "Ir", "Ir", "Ir", "Sn", "Sn", "Sn", "Sn", "Sn", "Sn", "Sn", "Sn", "Ir", "Ir", "Ir", "Ir", "Sn", "Sn", "Sn", "Sn", "Sn", "Sn", "Sn", "Sn", "Ir", "Ir", "Ir", "Ir", "Sn", "Sn", "Sn", "Sn"], "cartesian_positions_angstrom": [[6.206, 3.583, -14.21], [13.338, 7.701, -14.072], [10.86, 3.461, -14.067], [8.427, 7.675, -14.067], [3.826, 4.951, -13.165], [8.636, 4.986, -13.165], [6.2, 0.838, -13.166], [10.895, 6.29, -12.8], [6.21, 6.21, -12.633], [3.916, 2.261, -12.642], [8.483, 2.273, -12.633], [1.553, 0.897, -12.545], [3.165, 5.348, -10.411], [6.214, 0.066, -10.411], [9.26, 5.346, -10.427], [2.992, 0.065, -10.281], [1.552, 2.559, -10.281], [0.112, 0.065, -10.276], [6.211, 5.407, -10.125], [4.64, 2.679, -10.116], [7.789, 2.675, -10.125], [10.871, 6.276, -9.844], [7.792, 6.312, -9.676], [4.633, 6.313, -9.671], [4.64, 0.858, -9.677], [3.064, 3.589, -9.677], [9.363, 3.591, -9.676], [7.784, 0.856, -9.671], [6.213, 3.587, -9.662], [1.553, 0.896, -9.433], [10.87, 6.276, -7.866], [4.635, 6.297, -7.762], [3.076, 3.597, -7.764], [4.653, 0.865, -7.764], [7.79, 6.296, -7.766], [9.348, 3.597, -7.766], [7.771, 0.866, -7.762], [6.213, 3.587, -7.731], [1.553, 0.896, -7.612], [6.212, 5.392, -7.203], [12.407, 5.388, -7.196], [9.334, 5.389, -7.196], [4.649, 2.684, -7.206], [7.776, 2.684, -7.203], [10.87, 8.051, -7.197], [10.871, 2.71, -7.12], [7.782, 8.059, -7.12], [13.96, 8.059, -7.118], [-0.012, -0.007, -5.239], [10.871, 2.704, -5.24], [12.416, 5.384, -5.284], [7.777, 8.062, -5.24], [4.655, 2.687, -5.279], [6.212, 5.385, -5.279], [10.871, 8.06, -5.284], [7.77, 2.688, -5.279], [9.326, 5.384, -5.284], [7.756, 0.9, -4.683], [9.311, 3.593, -4.683], [10.871, 6.276, -4.684], [1.553, 0.897, -4.681], [3.113, 3.593, -4.684], [4.657, 6.267, -4.683], [4.668, 0.9, -4.684], [6.212, 3.586, -4.705], [7.767, 6.267, -4.683], [7.765, 0.897, -2.781], [9.318, 3.586, -2.781], [10.871, 6.276, -2.781], [1.553, 0.897, -2.781], [3.106, 3.586, -2.781], [4.659, 6.276, -2.781], [4.659, 0.897, -2.781], [6.212, 3.586, -2.781], [7.765, 6.276, -2.781], [0.0, 0.0, -2.193], [10.871, 2.69, -2.193], [12.424, 5.38, -2.193], [7.765, 8.069, -2.193], [4.659, 2.69, -2.193], [6.212, 5.38, -2.193], [10.871, 8.069, -2.193], [7.765, 2.69, -2.193], [9.318, 5.38, -2.193], [0.0, 0.0, -0.294], [10.871, 2.69, -0.294], [12.424, 5.38, -0.294], [7.765, 8.069, -0.294], [4.659, 2.69, -0.294], [6.212, 5.38, -0.294], [10.871, 8.069, -0.294], [7.765, 2.69, -0.294], [9.318, 5.38, -0.294], [7.765, 0.897, 0.294], [9.318, 3.586, 0.294], [10.871, 6.276, 0.294], [1.553, 0.897, 0.294], [3.106, 3.586, 0.294], [4.659, 6.276, 0.294], [4.659, 0.897, 0.294], [6.212, 3.586, 0.294], [7.765, 6.276, 0.294], [7.765, 0.897, 2.193], [9.318, 3.586, 2.193], [10.871, 6.276, 2.193], [1.553, 0.897, 2.193], [3.106, 3.586, 2.193], [4.659, 6.276, 2.193], [4.659, 0.897, 2.193], [6.212, 3.586, 2.193], [7.765, 6.276, 2.193], [0.0, 0.0, 2.781], [10.871, 2.69, 2.781], [12.424, 5.38, 2.781], [7.765, 8.069, 2.781], [4.659, 2.69, 2.781], [6.212, 5.38, 2.781], [10.871, 8.069, 2.781], [7.765, 2.69, 2.781], [9.318, 5.38, 2.781], [0.003, 0.002, 4.686], [10.873, 2.693, 4.681], [12.415, 5.374, 4.688], [7.768, 8.07, 4.681], [4.653, 2.687, 4.69], [6.209, 5.375, 4.681], [10.862, 8.064, 4.688], [7.759, 2.69, 4.681], [9.317, 5.379, 4.695], [7.758, 0.896, 5.24], [9.316, 3.578, 5.265], [10.87, 6.276, 5.276], [1.567, 0.904, 5.262], [3.104, 3.579, 5.29], [4.654, 6.27, 5.24], [4.652, 0.899, 5.29], [6.205, 3.582, 5.279], [7.756, 6.279, 5.265], [4.643, 6.261, 7.128], [7.744, 0.891, 7.128], [1.585, 0.915, 7.159], [7.753, 6.271, 7.169], [9.307, 3.579, 7.169], [6.2, 3.58, 7.189], [10.868, 6.275, 7.202], [4.655, 0.894, 7.208], [3.102, 3.584, 7.208], [0.015, 0.008, 7.63], [9.299, 5.369, 7.712], [6.184, 5.385, 7.74], [7.755, 2.663, 7.74], [6.21, 0.013, 7.751], [3.116, 5.372, 7.751], [10.853, 2.698, 7.805], [7.763, 8.05, 7.805], [4.657, 2.688, 7.832], [0.057, 0.033, 9.462], [9.353, 5.4, 9.613], [6.136, 5.417, 9.633], [7.76, 2.606, 9.633], [12.382, 5.429, 9.685], [10.893, 8.009, 9.685], [10.805, 2.707, 9.741], [7.747, 8.004, 9.741], [4.691, 2.708, 9.76], [10.848, 6.263, 10.148], [4.613, 6.371, 10.198], [7.824, 0.809, 10.198], [1.558, 0.9, 10.208], [3.092, 3.612, 10.274], [4.674, 0.872, 10.274], [9.202, 3.628, 10.264], [6.281, 3.626, 10.266], [7.743, 6.155, 10.265], [7.716, 4.455, 11.781], [13.326, 7.694, 11.943], [2.815, 3.363, 12.379], [4.32, 0.757, 12.379], [1.58, 0.913, 12.425], [7.248, 6.997, 13.991], [9.683, 2.779, 13.991], [5.206, 3.006, 14.09], [11.864, 6.85, 14.122], [7.488, 4.323, 14.415], [2.693, 4.271, 14.878], [5.046, 0.199, 14.878], [0.407, 0.236, 14.958], [7.389, 1.461, 15.711], [9.62, 5.555, 15.66], [2.758, 1.593, 15.714], [4.958, 5.67, 15.711], [2.691, 4.257, 17.589], [0.416, 0.241, 17.628], [7.352, 4.246, 17.422], [5.031, 0.204, 17.589], [9.652, 5.574, 18.354], [7.353, 1.607, 18.381], [5.067, 5.566, 18.381], [2.715, 1.569, 18.415], [5.036, 2.909, 19.254], [7.355, 6.907, 19.257], [9.658, 2.919, 19.257], [12.025, 6.944, 19.187], [9.733, 5.621, 21.066], [7.371, 1.533, 21.087], [5.011, 5.62, 21.087], [2.728, 1.577, 21.116], [7.381, 6.93, 21.999], [5.083, 2.937, 21.998], [12.036, 6.951, 21.9], [9.691, 2.93, 21.998], [2.729, 4.256, 22.78], [0.417, 0.243, 22.776], [7.397, 4.272, 22.68], [5.048, 0.239, 22.78]]}}], "notes_on_the_results": {"notes": ["the search could add or remove atoms at the chemical potentials given, as if from a reservoir, and the interface energy includes what that gained; had the two crystals been their only source, with pure elements left over, the same cells would give 2.30 J/m², or less if those elements reacted in turn"]}, "run_times": ["structure search with the learned potential PET-MAD, 2 runs (164 to 215 atoms): 761 to 887 s each on 16 vCPUs (AMD EPYC).", "r²SCAN relaxation in our DFT code, 2 runs (164 to 215 atoms): 136 to 331 s each on 16 vCPUs (Intel Xeon).", "r²SCAN single point in our DFT code (164 atoms): 834 s on 16 vCPUs (Intel Xeon).", "r²SCAN single point in our DFT code (215 atoms): 377 s on 16 vCPUs (Intel Xeon)."]}